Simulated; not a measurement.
{"formula": "Pb2OsO6", "space_group": "P2_1/c", "property": "optical response and colour of a metal", "method": {"name": "r²SCAN", "program": "dft", "known_error": "In our tests on 21 metals, its reflectance near 633 nm missed the measured one by 4 percentage points in the median, but by 19 to 28 in copper, TiN and AuAl₂, and in an earlier test by 38 in VN."}, "notes": ["The spectrum is that of independent particles, without local fields or spin–orbit coupling. The free electrons' damping isn't calculated, but taken as 0.1 eV. The transitions between bands are smeared by 0.1 eV, and their lifetimes, which would smooth peaks and dips, are left out.", "A reflectance is a flat surface's at normal incidence, and the colour is that of its mirror reflection in daylight. They and ε are means over polarisations. The film is free-standing and has that mean ε, and the sunlight is AM1.5G. The sphere is far smaller than the wavelength, and a value for a range is a mean over photon energy. The dip is the lowest clear local minimum from 390 to 750 nm, and its place is only rough."], "caution": "Some of these results are doubtful; see the notes after them.", "structure": {"cell": {"a": 5.744, "b": 5.855, "c": 9.589, "beta": 119.63}, "sites": [["Pb", "4e", 0.3119, 0.0723, 0.7749], ["Os", "2a", 0, 0, 0], ["O", "4e", 0.0303, 0.0946, 0.1937], ["O", "4e", 0.224, 0.7449, 0.6015], ["O", "4e", 0.3078, 0.1737, 0.0459]], "relaxed_in": "r²SCAN", "starting_structure": "a calculated one from the Alexandria database"}, "values": {"unscreened_plasma_energy_of_free_electrons_eV": null, "polarisation_of_plasmon_and_onset": "none, as they are those of the mean ε", "lowest_plasmon_eV": null, "interband_onset_eV": null, "reflectance_percent": {"450 nm": 29, "550 nm": 34, "633 nm": 39, "650 nm": 39}, "permittivity_at_633_nm": {"ε1": 0.38, "ε2": 6.3}, "dip_in_reflectance": {"wavelength_nm": 450, "reflectance_percent": 29}, "interband_ε2": {"0.5 eV": 18, "0.75 eV": 27, "1 eV": 25, "1.25 eV": 20, "1.5 eV": 13, "2 eV": 6.1, "3 eV": 7.6, "5 eV": 2.8}, "colour_CIELAB": {"L*": 65, "a*": 3, "b*": 7, "C*": 7}, "sunlight_absorbed_by_an_opaque_piece_percent": 58, "daylight_through_a_10_nm_film_percent": 58, "width_of_hyperbolic_range_eV": 0.0, "absorption_of_a_small_sphere_in_water_um2_per_um3": {"400 to 700 nm": 23, "700 to 1350 nm": 8.2}, "mean_interband_ε2_from_800_to_2500_nm": 22}, "ground_state": {"method": "r²SCAN", "program": "dft", "energy_above_hull_meV_per_atom": 9, "magnetic_order": "none"}, "notes_on_the_results": {"notes": ["In this method it is a semimetal, whose few free carriers depend on how the Fermi level is smeared. Their plasma energy comes out about 0.1 eV, which is too rough to count as a value, and the plasmon gets none either.", "Up to 8 eV, the mean ε₂ of the transitions between bands has local peaks of 27 at 0.8 eV and 7.6 at 3.0 eV. It is already over 1 at 0.3 eV, the lowest energy that is looked at, so no onset is given.", "At 633 nm, by axis, ε is −6.7 + 7.2i perpendicular to the bc plane, 3.3 + 7.0i along c and 4.5 + 4.8i along b. Depending on the polarisation, the reflectance runs from 23 to 62%, a contrast of 39 points.", "Between 0.5 and 5 eV, a small sphere of it in water absorbs with its most prominent peak at 3.60 eV, where its cross-section for each volume is 53 μm² per μm³ and ε is −0.83 + 3.2i for the polarisation that absorbs most. The sphere's plasmon needs ε₁ near −3.5 and a small ε₂.", "From 1.15 eV to 2.74 eV, ε₁ is negative for one polarisation and positive for another, and that is the widest of several such stretches. But to count as hyperbolic it has to be larger in size than ε₂ in both, and no such range is 0.05 eV wide. Within that stretch it comes nearest at 1.95 eV, where ε is −6.8 + 7.4i perpendicular to the bc plane and 4.5 + 4.8i along b.", "The remaining notes are on the crystal's structure and ground state.", "The ground state's bands, in r²SCAN, touch or overlap only slightly, and that functional can close a real gap."]}, "run_times": {"this_property": ["r²SCAN single point with independent-particle optics (18 atoms, 224 k-points, 175 bands, k·p interpolation between the k-points): 60 s on 16 vCPUs (Intel Xeon)."]}}